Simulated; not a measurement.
{"formula": "BaSrGa", "space_group": "I4mm", "property": "Bader charges", "method": {"name": "r²SCAN+rVV10, with Bader's analysis of the density", "program": "our DFT code", "known_error": "In our tests on over 100 crystals, our DFT code's and VASP's mean charges of an element differed by 0.01 e in the median, and by about 0.3 e at most, in perchlorates, where our DFT code's match a calculation with all the electrons."}, "notes": ["A Bader charge is not an oxidation state: in a salt it's usually smaller, and in an alloy it also counts how the atoms share the space.", "Our own script averages the atoms' charges, and gives any maximum of the density on a bond between two like atoms of a non-metal or metalloid to those atoms.", "Electrons between the atoms, as in an electride, count as an atom's unless the density has a maximum there."], "caution": "The crystal's structure or ground state is in some doubt; see the notes after the results.", "values": {"mean_charges_e": {"Ba": 0.82, "Sr": 1.01, "Ga": -1.83}, "mean_basin_volumes_Å3": {"Ba": 39.1, "Sr": 30.7, "Ga": 48.8}}, "structure": {"cell": {"a": 4.018, "c": 14.702}, "sites": [["Ba", "2a", 0, 0, 0], ["Sr", "2a", 0, 0, 0.2519], ["Ga", "2a", 0, 0, 0.6368]], "relaxed_in": "r²SCAN+rVV10", "starting_structure": "a calculated one from the Alexandria database"}, "ground_state": {"method": "r²SCAN+rVV10", "program": "our DFT code", "energy_above_hull_meV_per_atom": 37, "magnetic_order": "ferromagnetic", "kind_of_order_is_decided_in_this_method": false}, "notes_on_the_results": {"notes": ["The remaining notes are on the crystal's structure and ground state.", "The magnetic order is undecided, since no order with opposed spins was tried. DFT often gives a metal weak moments that the real one lacks, so this one's may not be real."]}, "run_times": {"this_property": ["Our DFT code, r²SCAN+rVV10 single point with Bader charges, 2 runs (3 atoms, 1,728 k-points, spin-polarised): 2.3 to 3.0 min each on 4 vCPUs (AMD EPYC)."]}}